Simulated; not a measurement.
{"material": "amorphous Ta₀.₉Zr₀.₁O₂.₄₅ on 4H-SiC", "family": "amorphous insulators on GaN and silicon carbide", "design": {"channel": "4H-SiC", "host": "Ta", "guest": "Zr", "share": 0.1, "nitrogen": 0}, "what": "one cell of amorphous Ta₀.₉Zr₀.₁O₂.₄₅", "formula": "Ta26Zr3O71", "method": "Quenched from the melt with the learned potential PET-MAD, which also gave the vibrations, and relaxed with its cell in r²SCAN (our DFT code). The gap with vibrations is from one snapshot, so its difference from the gap at rest is noisy. A gap is at Γ. It passes over one filled level for every 20 anions, and up to as many empty ones that are spread over fewer than ten atoms. The optical permittivity is from r²SCAN in VASP.", "check_against_measurements": {"summary": "Barriers for holes were compared with 18 photoemission values from three groups, mostly of simple oxides on GaN. A change of insulator within one group's values was 0.63 eV off, against 1.03 eV for predicting no change, but among the metal oxides alone it was hardly better than predicting no change. Barriers for electrons failed the same check (1.6 eV off, no better than no change), and oxynitrides, the interface's own dipole and the other properties are unchecked.", "properties": {"barrier for holes": {"bar": "missed, with an error in a change of 0.63 eV, where 0.5 was allowed and predicting no change gives 1.03", "least_change_taken_as_resolved": "0.65 eV"}}, "failed": {"barrier for electrons": "an error in a change of 1.63 eV, against a bar of 0.50 and 1.60 for predicting no change"}}, "caveats": ["The hybrid's gaps of these glasses can miss those of real films by about 2 eV either way. Silica's is 9.9 eV against a measured 8.9 (Afanas'ev and Stesmans, 2000), and MgO's barriers on GaN are 2.3 eV for holes and 0.1 for electrons, against a measured 1.2 and 2.8 (Supardan and colleagues, 2019)."], "caution": "Some of these results are doubtful; see the notes after them.", "quench_ps": 13.8, "partly_crystallised": false, "density_g_cm3": 6.567, "optical_permittivity_zz": 3.881, "gap_ev": {"r2scan": 3.796, "hse06": 4.867, "dielectric_dependent_pbe0": 5.707, "dielectric_dependent_pbe0_with_vibrations": 5.353}, "cations": {"Ta": {"anions_around": 5.462, "median_bond_angstrom": 1.946}, "Zr": {"anions_around": 6.667, "median_bond_angstrom": 2.143}}, "largest_force_left_ev_angstrom": 0.046, "structure_from_learned_potential": {"lattice_angstrom": [[11.573, 0.0, 0.0], [0.0, 11.573, 0.0], [0.0, 0.0, 11.573]], "sites_fractional": [["Ta", 0.9065, 0.5292, 0.2245], ["O", 0.9871, 0.663, 0.2463], ["O", 0.29, 0.0572, 0.2466], ["O", 0.9538, 0.427, 0.101], ["Ta", 0.8637, 0.0494, 0.9333], ["Ta", 0.0009, 0.6734, 0.8611], ["Zr", 0.4175, 0.783, 0.0147], ["Ta", 0.131, 0.8831, 0.007], ["O", 0.8385, 0.6631, 0.8862], ["O", 0.1744, 0.8017, 0.6371], ["O", 0.5517, 0.4251, 0.043], ["Ta", 0.7919, 0.7458, 0.024], ["O", 0.1656, 0.5443, 0.1501], ["O", 0.816, 0.9995, 0.3711], ["O", 0.2466, 0.7555, 0.0689], ["Zr", 0.9429, 0.3732, 0.9296], ["Ta", 0.1147, 0.9095, 0.5006], ["O", 0.5593, 0.6708, 0.3932], ["Ta", 0.3537, 0.5518, 0.6497], ["O", 0.9837, 0.7796, 0.0044], ["O", 0.0286, 0.9981, 0.9096], ["O", 0.046, 0.2773, 0.8092], ["O", 0.164, 0.2738, 0.6151], ["O", 0.5899, 0.0129, 0.833], ["O", 0.9521, 0.1923, 0.9803], ["Ta", 0.0383, 0.3699, 0.6673], ["O", 0.4745, 0.9796, 0.3733], ["O", 0.308, 0.6733, 0.308], ["Ta", 0.7178, 0.3868, 0.7669], ["Ta", 0.458, 0.6234, 0.2815], ["Ta", 0.2329, 0.1328, 0.6574], ["O", 0.4574, 0.8251, 0.8432], ["O", 0.4739, 0.4645, 0.255], ["O", 0.2485, 0.5837, 0.5271], ["Ta", 0.1257, 0.3853, 0.1763], ["Ta", 0.4226, 0.9716, 0.5254], ["O", 0.4483, 0.9313, 0.1057], ["Ta", 0.0994, 0.6532, 0.57], ["O", 0.139, 0.7795, 0.8585], ["O", 0.7939, 0.8934, 0.9094], ["Ta", 0.7918, 0.0033, 0.2072], ["O", 0.9476, 0.8927, 0.5517], ["O", 0.0408, 0.5283, 0.9056], ["O", 0.3748, 0.4348, 0.7605], ["O", 0.9518, 0.042, 0.1806], ["O", 0.3479, 0.1316, 0.5481], ["Ta", 0.8313, 0.4884, 0.5023], ["O", 0.1338, 0.3082, 0.019], ["O", 0.4729, 0.1992, 0.1661], ["O", 0.326, 0.9696, 0.6923], ["O", 0.7656, 0.0789, 0.0562], ["O", 0.7976, 0.484, 0.3428], ["Ta", 0.8024, 0.9531, 0.5275], ["O", 0.8096, 0.1207, 0.8066], ["O", 0.6305, 0.2526, 0.7476], ["Ta", 0.1212, 0.0641, 0.23], ["Ta", 0.4603, 0.0401, 0.2202], ["O", 0.7288, 0.4045, 0.5995], ["O", 0.2792, 0.9112, 0.924], ["O", 0.5478, 0.0556, 0.5997], ["O", 0.7752, 0.1068, 0.5786], ["O", 0.7998, 0.6126, 0.1175], ["O", 0.7932, 0.8514, 0.1545], ["O", 0.8929, 0.4242, 0.7523], ["O", 0.4706, 0.8221, 0.5706], ["O", 0.7749, 0.3564, 0.9189], ["Ta", 0.4629, 0.4683, 0.9089], ["O", 0.7308, 0.9297, 0.6944], ["Ta", 0.4316, 0.3508, 0.1358], ["Ta", 0.6357, 0.8556, 0.824], ["O", 0.2722, 0.9261, 0.4685], ["Ta", 0.6063, 0.7125, 0.5527], ["O", 0.4963, 0.7008, 0.1513], ["Ta", 0.664, 0.0948, 0.7046], ["O", 0.415, 0.6097, 0.9511], ["O", 0.166, 0.059, 0.055], ["O", 0.0779, 0.0101, 0.3783], ["Zr", 0.1597, 0.7023, 0.222], ["O", 0.0289, 0.4373, 0.2991], ["O", 0.2337, 0.1496, 0.8243], ["O", 0.6914, 0.8391, 0.4912], ["O", 0.1063, 0.7537, 0.431], ["O", 0.6342, 0.7658, 0.9734], ["O", 0.6295, 0.0394, 0.2267], ["O", 0.9962, 0.6855, 0.7011], ["O", 0.9453, 0.363, 0.5366], ["O", 0.4961, 0.5767, 0.5897], ["O", 0.1, 0.2214, 0.2338], ["Ta", 0.1162, 0.1687, 0.938], ["O", 0.6024, 0.4882, 0.8134], ["O", 0.1146, 0.035, 0.6187], ["Ta", 0.2879, 0.8359, 0.7732], ["O", 0.7432, 0.6192, 0.5443], ["O", 0.9694, 0.583, 0.5014], ["O", 0.3586, 0.3619, 0.9882], ["O", 0.1212, 0.5051, 0.6722], ["O", 0.1159, 0.88, 0.1738], ["O", 0.2832, 0.3546, 0.2091], ["O", 0.6315, 0.7338, 0.7167], ["O", 0.3251, 0.6751, 0.743]]}, "structure_after_r2scan": {"lattice_angstrom": [[11.258, -0.035, 0.077], [-0.035, 11.581, 0.025], [0.077, 0.025, 11.858]], "sites_fractional": [["Ta", 0.8969, 0.5254, 0.2252], ["O", 0.9751, 0.6605, 0.2551], ["O", 0.2927, 0.0574, 0.2496], ["O", 0.9437, 0.4236, 0.1015], ["Ta", 0.8628, 0.0458, 0.924], ["Ta", 0.004, 0.6708, 0.8619], ["Zr", 0.4249, 0.7889, 0.0144], ["Ta", 0.1356, 0.8842, 0.0085], ["O", 0.8381, 0.6569, 0.8917], ["O", 0.1732, 0.8068, 0.6352], ["O", 0.5562, 0.4306, 0.0407], ["Ta", 0.7918, 0.7439, 0.0251], ["O", 0.149, 0.5494, 0.1409], ["O", 0.8109, 0.9824, 0.3642], ["O", 0.2472, 0.7609, 0.0708], ["Zr", 0.9443, 0.373, 0.9326], ["Ta", 0.1123, 0.9131, 0.4992], ["O", 0.5435, 0.6749, 0.3984], ["Ta", 0.3397, 0.544, 0.657], ["O", 0.9844, 0.7768, 0.0056], ["O", 0.0333, 0.9982, 0.9105], ["O", 0.0527, 0.2808, 0.8144], ["O", 0.1723, 0.2749, 0.6234], ["O", 0.5902, 0.009, 0.8239], ["O", 0.9494, 0.1878, 0.9746], ["Ta", 0.0454, 0.3725, 0.6744], ["O", 0.4827, 0.9785, 0.3713], ["O", 0.2964, 0.663, 0.3013], ["Ta", 0.7179, 0.3838, 0.7702], ["Ta", 0.4551, 0.6256, 0.2799], ["Ta", 0.2362, 0.1291, 0.6591], ["O", 0.4593, 0.8216, 0.8386], ["O", 0.4847, 0.4691, 0.2532], ["O", 0.2515, 0.5923, 0.5247], ["Ta", 0.1219, 0.3854, 0.1737], ["Ta", 0.4264, 0.9705, 0.5207], ["O", 0.4588, 0.9362, 0.1094], ["Ta", 0.1037, 0.6599, 0.5695], ["O", 0.142, 0.7834, 0.8592], ["O", 0.8008, 0.8867, 0.8987], ["Ta", 0.7918, 0.0042, 0.2036], ["O", 0.9439, 0.8873, 0.5503], ["O", 0.0481, 0.5274, 0.9062], ["O", 0.3693, 0.436, 0.7735], ["O", 0.948, 0.0584, 0.1858], ["O", 0.3506, 0.1286, 0.5465], ["Ta", 0.832, 0.4858, 0.5025], ["O", 0.1299, 0.3071, 0.0207], ["O", 0.468, 0.2033, 0.1656], ["O", 0.3268, 0.9711, 0.6935], ["O", 0.7628, 0.0634, 0.0464], ["O", 0.7938, 0.4758, 0.3463], ["Ta", 0.7984, 0.9501, 0.5206], ["O", 0.8148, 0.1205, 0.7984], ["O", 0.6282, 0.2492, 0.745], ["Ta", 0.1223, 0.0634, 0.2295], ["Ta", 0.4657, 0.0436, 0.222], ["O", 0.7327, 0.4054, 0.6071], ["O", 0.2874, 0.9112, 0.925], ["O", 0.5537, 0.0527, 0.5946], ["O", 0.7807, 0.1049, 0.5723], ["O", 0.7922, 0.6134, 0.1192], ["O", 0.7921, 0.853, 0.1482], ["O", 0.8974, 0.4254, 0.7598], ["O", 0.4615, 0.8203, 0.5766], ["O", 0.7724, 0.347, 0.9175], ["Ta", 0.4593, 0.4739, 0.9132], ["O", 0.7367, 0.9282, 0.6903], ["Ta", 0.4367, 0.3574, 0.1376], ["Ta", 0.6425, 0.8534, 0.8166], ["O", 0.2742, 0.9273, 0.4648], ["Ta", 0.5956, 0.7063, 0.5559], ["O", 0.4957, 0.7075, 0.154], ["Ta", 0.6692, 0.0941, 0.6998], ["O", 0.414, 0.6173, 0.9537], ["O", 0.169, 0.0588, 0.0565], ["O", 0.0763, 0.0102, 0.3757], ["Zr", 0.1498, 0.7016, 0.217], ["O", 0.0237, 0.4342, 0.2954], ["O", 0.235, 0.1444, 0.8239], ["O", 0.6825, 0.8359, 0.4971], ["O", 0.1028, 0.7578, 0.4341], ["O", 0.632, 0.7711, 0.9709], ["O", 0.6367, 0.0655, 0.2295], ["O", 0.0007, 0.677, 0.7062], ["O", 0.9514, 0.3632, 0.5477], ["O", 0.488, 0.5702, 0.5965], ["O", 0.1071, 0.2221, 0.2316], ["Ta", 0.1188, 0.167, 0.9387], ["O", 0.603, 0.4873, 0.8166], ["O", 0.1118, 0.0387, 0.6141], ["Ta", 0.2936, 0.8357, 0.7737], ["O", 0.7356, 0.6139, 0.5345], ["O", 0.9709, 0.5807, 0.5078], ["O", 0.3555, 0.3688, 0.9966], ["O", 0.1402, 0.5049, 0.6742], ["O", 0.1085, 0.8836, 0.1718], ["O", 0.2834, 0.3734, 0.2096], ["O", 0.634, 0.7306, 0.7134], ["O", 0.3199, 0.6725, 0.7418]]}, "notes_on_the_results": {"known_limit": "Against 12 measured cases on GaN and SiC, ten of this method's conduction edges were within about 0.8 eV, as often high as low. MgO's was about 3 eV too low, and that of an oxide of Al and Ti 1.5 eV too high. So a change in the barrier for electrons between insulators was no better than predicting none. "}, "run_times": ["r²SCAN and HSE06 on the channel's crystal in our DFT code (8 atoms): 8 s on 16 vCPUs (Intel Xeon).", "melt, quench and vibrations of the glass with PET-MAD, 6 runs (100 atoms): 765 to 1,054 s each on 4 vCPUs (Intel Xeon).", "r²SCAN relaxation of the glass in our DFT code, 6 runs (100 atoms): 142 to 385 s each on 16 vCPUs (AMD EPYC, Intel Xeon).", "levels of the glass in our DFT code, once with HSE06 and twice with dielectric-dependent PBE0, 6 runs (100 atoms): 244 to 753 s each on 16 vCPUs (AMD EPYC, Intel Xeon).", "melt and quench of the insulator on the channel with PET-MAD, 10 runs (273 atoms): 821 to 1,779 s each on 16 vCPUs (AMD EPYC, Intel Xeon).", "r²SCAN relaxation of the stack in our DFT code, 10 runs (369 atoms): 221 to 533 s each on 16 vCPUs (AMD EPYC, Intel Xeon)."]}